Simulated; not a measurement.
{"formula": "In2Ge2O7", "space_group": "C2/m", "property": "lattice thermal conductivity", "of": {"temperature_K": 300}, "method": {"name": "harmonic phonons by finite displacements in r²SCAN", "program": "Our DFT code for the forces and phonopy 4.13 for the interpolation, with our own scripts for the force constants and sums", "known_error": "In our tests of r²SCAN, 11 of 136 crystals with a measured structure had an imaginary mode, and in 7 crystals whose lowest mode was at 20i to 73i cm⁻¹, VASP's lay within 9 cm⁻¹ of it."}, "notes": ["Wavevectors q are in the reciprocal axes of the conventional cell.", "The remaining notes are on the crystal's structure and ground state.", "The gap in r²SCAN is typically 20 to 30% too narrow, by our tests."], "caution": "Some of these results are doubtful; see the notes after them.", "values": {"conductivity_W_per_m_K": null}, "structure": {"cell": {"a": 6.7, "b": 8.825, "c": 4.944, "beta": 102.47}, "sites": [["In", "4g", 0, 0.3072, 0], ["Ge", "4i", 0.2338, 0, 0.407], ["O", "2c", 0, 0, 0.5], ["O", "4i", 0.4087, 0, 0.7269], ["O", "8j", 0.2399, 0.1654, 0.2116]], "relaxed_in": "r²SCAN", "starting_structure": "a measured one from the Crystallography Open Database"}, "ground_state": {"method": "r²SCAN", "program": "our DFT code", "energy_above_hull_meV_per_atom": 0, "magnetic_order": "none"}, "notes_on_the_results": {"notes": ["No conductivity was calculated, since the Boltzmann equation needs every phonon to be real.", "There are imaginary modes at 4 of the 6 wavevectors that were calculated. The lowest calculated mode is 48i cm⁻¹ at q = (1, 0, 1/2). It has 85% of its kinetic energy on O and 15% on Ge. O moves furthest. So the crystal would distort at 0 K, unless zero-point motion prevents it. Heat can make such a structure stable, which harmonic phonons can't show."]}, "run_times": {"this_property": ["Our DFT code, r²SCAN single point, 23 runs (11 atoms, 128 k-points): 19 to 43 s each on 4 vCPUs, summing to 9.7 min.", "Our DFT code, r²SCAN single point, 67 runs (22 atoms, 64 k-points): 8 to 40 s each on 16 vCPUs, summing to 21 min.", "Our DFT code, r²SCAN DFPT permittivity and Born charges with their ground state (11 atoms, 96 k-points, 192-point k-mesh for the field's response in a reduced basis): 66 s on 16 vCPUs (AMD EPYC).", "phonopy, phonon spectrum and thermal properties from given force constants (11 atoms): 4 s on 4 vCPUs (AMD EPYC).", "phonopy, phonon density of states from given force constants (11 atoms): 3 s on 4 vCPUs (AMD EPYC).", "Together these used 6.7 vCPU-hours."]}}